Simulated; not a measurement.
{"formula": "Ba2RhZn6", "space_group": "P-3m1", "property": "electric field gradients and quadrupole couplings", "method": {"name": "r²SCAN", "program": "dft", "known_error": "In our tests on 74 crystals, 83 quadrupole couplings of various elements lay typically 10% from the measured ones, and within 25% four times in five, though small ones can be far off."}, "notes": ["The gradients are for atoms at rest. Vzz is the tensor's principal value of largest size. A coupling is the size of eQVzz/h, for the isotope's tabulated quadrupole moment Q (Stone, IAEA, INDC(NDS)-0833, 2021)."], "caution": "Some of these results are doubtful; see the notes after them.", "structure": {"cell": {"a": 6.469, "c": 5.797}, "sites": [["Ba", "2d", "1/3", "2/3", 0.1723], ["Rh", "1a", 0, 0, 0], ["Zn", "6i", 0.1487, 0.8513, 0.675]], "relaxed_in": "r²SCAN", "starting_structure": "a calculated one from the Alexandria database"}, "values": {"sites": {"Ba": {"Vzz_1e21_V_per_m2": 1.35, "asymmetry": 0.0, "isotope": "137Ba", "quadrupole_coupling_size_MHz": 7.69, "highest_NQR_line_MHz": 3.85}, "Rh": {"Vzz_1e21_V_per_m2": -0.38, "asymmetry": 0.0}, "Zn": {"Vzz_1e21_V_per_m2": -5.34, "asymmetry": 0.2, "Vzz_axis": "towards a neighbouring Rh", "isotope": "67Zn", "quadrupole_coupling_size_MHz": 15.7, "highest_NQR_line_MHz": 4.69}}}, "ground_state": {"method": "r²SCAN", "program": "dft", "energy_above_hull_meV_per_atom": 130, "magnetic_order": "none"}, "notes_on_the_results": {"notes": ["At Ba and Rh, a coarser mesh of k-points may change the gradient by up to a quarter, or by 0.04 × 10²¹ V/m² where it is small."]}, "run_times": {"this_property": ["r²SCAN single point with electric field gradients, 2 runs (9 atoms): 11 s (1,125 k-points) and 17 s (2,250 k-points) on 16 vCPUs."]}}